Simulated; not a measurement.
{"formula": "Cs2AgCdF6", "space_group": "I4/mmm", "property": "Bader charges", "method": {"name": "r²SCAN, with Bader's analysis of the density", "program": "our DFT code", "known_error": "In our tests on over 100 crystals, our DFT code's and VASP's mean charges of an element differed by 0.01 e in the median, and by about 0.3 e at most, in perchlorates, where our DFT code's match a calculation with all the electrons."}, "notes": ["Sites are numbered by element in the order of the structure's list, and are given only where an element's atoms differ by 0.05 e or more.", "A Bader charge is not an oxidation state: in a salt it's usually smaller, and in an alloy it also counts how the atoms share the space.", "Our own script averages the atoms' charges, and gives any maximum of the density on a bond between two like atoms of a non-metal or metalloid to those atoms.", "The remaining notes are on the crystal's structure and ground state.", "r²SCAN can choose the wrong magnetic order, or give one to a crystal that really has none."], "caution": "The crystal's structure or ground state is in some doubt; see the notes after the results.", "structure": {"cell": {"a": 6.2, "c": 9.403}, "sites": [["Cs", "4d", 0, 0.5, 0.25], ["Ag", "2a", 0, 0, 0], ["Cd", "2b", 0, 0, 0.5], ["F", "4e", 0, 0, 0.2713], ["F", "8h", 0.2414, 0.2414, 0]], "relaxed_in": "r²SCAN", "starting_structure": "a calculated one from the Alexandria database"}, "values": {"mean_charges_e": {"Cs": 0.92, "Ag": 1.24, "Cd": 1.5, "F": -0.76}, "charges_of_unlike_sites_e": {"F1": -0.8, "F2": -0.74}, "mean_basin_volumes_Å3": {"Cs": 31.9, "Ag": 15.2, "Cd": 13.9, "F": 14.6}}, "ground_state": {"method": "r²SCAN", "program": "our DFT code", "energy_above_hull_meV_per_atom": 24, "magnetic_order": "antiferromagnetic"}, "notes_on_the_results": {"notes": ["The remaining notes are on the crystal's structure and ground state.", "Without a U, the gap in r²SCAN of a compound with moments on an open d shell can be several times too narrow."]}, "run_times": {"this_property": ["Our DFT code, r²SCAN single point with Bader charges (20 atoms, 108 k-points, spin-polarised): 30 s on 16 vCPUs (Intel Xeon)."]}}